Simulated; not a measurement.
{"material": "amorphous Sb₃₅Se₃₈Te₂₇", "nominal_atomic_percent": {"Sb": 35.0, "Se": 38.0, "Te": 27.0}, "how_its_cells_were_made": "A learned potential (a NEP) cooled 6 melts of about 101 atoms (starting temperature 1200 K) at 0.7 to 2.1 K/ps, under 0.3 GPa, and another, PET-MAD, annealed them. VASP, in r²SCAN+rVV10 without spin, then relaxed each glass's atoms and volume at 0 K. The melts were cooled under a load, which was chosen to bring six trial glasses near their measured densities. So fast a quench leaves more disorder than a real glass has, and the composition may really crystallise or unmix.", "remarks": ["Some of these results are doubtful; see the notes after them."], "cell": "Number 4 of 5. One cell's values scatter about the glass's.", "atoms_in_the_cell": {"Sb": 34, "Se": 37, "Te": 26}, "structure": {"method": "A learned potential's quench, last relaxed in r²SCAN+rVV10 by our DFT code.", "cubic_cell_side_angstrom": 14.553, "positions_angstrom": {"Sb": [[9.79, 14.39, 0.98], [0.29, 5.38, 5.48], [2.27, 13.28, 3.34], [9.92, 10.94, 5.42], [5.81, 8.37, 1.96], [11.21, 2.23, 11.15], [6.65, 5.75, 9.87], [7.43, 11.1, 8.91], [13.05, 6.78, 0.14], [6.62, 12.76, 5.52], [9.84, 7.57, 7.66], [4.54, 0.78, 12.55], [1.62, 2.61, 7.83], [0.14, 9.67, 12.26], [8.29, 13.93, 11.88], [10.44, 3.89, 5.81], [3.27, 9.26, 5.03], [5.28, 4.44, 0.26], [2.05, 9.78, 1.28], [2.09, 2.11, 0.99], [13.68, 6.09, 9.81], [12.65, 0.64, 6.63], [2.78, 5.82, 2.84], [14.32, 13.11, 9.72], [7.51, 7.3, 13.38], [3.84, 5.62, 7.16], [13.26, 9.15, 6.02], [1.33, 13.28, 13.51], [10.35, 5.89, 11.77], [9.19, 10.7, 0.01], [3.93, 8.76, 11.01], [3.73, 12.92, 8.75], [12.86, 0.36, 2.67], [10.48, 7.61, 2.94]], "Se": [[10.68, 0.08, 12.74], [1.67, 7.08, 6.93], [2.47, 10.74, 12.87], [8.44, 0.04, 3.43], [11.82, 9.82, 3.85], [11.46, 10.33, 7.53], [12.38, 7.66, 11.58], [8.36, 8.9, 5.95], [10.14, 1.51, 6.74], [12.42, 6.72, 6.17], [12.28, 2.91, 3.2], [5.37, 6.27, 12.17], [12.01, 13.81, 8.79], [0.63, 12.14, 1.65], [8.16, 13.27, 7.57], [2.47, 14.42, 11.2], [7.41, 6.16, 1.2], [13.73, 1.97, 10.35], [13.93, 3.92, 7.46], [10.62, 7.92, 0.33], [3.33, 2.98, 13.22], [2.89, 4.32, 9.32], [4.52, 3.76, 2.64], [4.97, 11.3, 6.94], [2.53, 3.58, 5.59], [3.59, 7.17, 0.74], [12.03, 13.49, 4.78], [12.86, 6.46, 2.7], [1.21, 13.66, 7.09], [8.62, 4.05, 3.95], [14.49, 10.47, 9.09], [4.89, 7.68, 8.69], [11.27, 4.85, 9.57], [1.19, 8.55, 3.5], [14.0, 9.28, 0.31], [8.05, 3.83, 11.58], [7.77, 12.98, 14.52]], "Te": [[0.73, 1.17, 3.81], [9.55, 11.68, 10.8], [1.0, 11.79, 5.41], [4.75, 0.37, 5.58], [11.64, 3.8, 13.45], [5.58, 2.49, 9.13], [0.22, 4.0, 11.45], [6.21, 2.6, 6.43], [8.38, 10.01, 2.62], [1.68, 7.19, 11.65], [14.36, 1.15, 14.21], [6.14, 9.72, 13.79], [5.19, 7.14, 4.59], [8.22, 5.23, 7.08], [0.79, 4.59, 1.14], [7.26, 2.27, 0.06], [4.43, 10.9, 2.94], [8.44, 7.99, 10.19], [11.45, 12.14, 1.11], [2.47, 10.26, 8.77], [6.32, 0.97, 2.4], [8.35, 2.01, 9.78], [3.96, 13.8, 0.31], [10.11, 3.39, 1.89], [13.24, 12.45, 12.3], [5.58, 12.05, 10.82]]}}, "density": {"method": "The volume that VASP's r²SCAN+rVV10 gave after the learned potential's quench.", "known_error": "It was about 4% under the measured density in 32 chalcogenide glasses and films.", "g_per_cm3": 5.59}, "thermal_conductivity": {"method": "Calculated by the harmonic theory of Allen and Feldman, in r²SCAN+rVV10 without spin, by our plane-wave PAW DFT code. That relaxed the cell's atoms again at its volume, to 0.003 eV/Å, and found its force constants by perturbation theory, at 300 eV and Γ. They were interpolated to 4×4×4 wavevectors. The long-ranged forces of the Born charges are left out in this cell, where the filled and empty levels at that k-point, which may be a defect's, lie within 0.5 eV, and the levels there are smeared by 0.05 eV. A mode's diffusivity sums its couplings to the others by the heat flux, and we gave that sum's delta function a Gaussian's standard deviation of 0.31 meV, which is four spacings of the lower half of the modes. The modes have Bose–Einstein statistics, and the structure is frozen at every temperature. Anharmonicity, the long free paths of sound waves, any electrons' heat and a film's interfaces are left out.", "known_error": "It usually reads low, and it failed its check on changes. For about 35 chalcogenide glasses and films at room temperature, it gave a median of about 0.75 of the measured value, and 0.6 to 1.15 for eight in ten. Most bulk selenides read about 0.7, as did Ge₂Sb₂Te₅, the best-measured film, while one laboratory's films and two Te-rich glasses mostly read high. It followed the changes among bulk Ge–Ga–Se glasses, but among like tellurides it did worse than assuming none. Other temperatures are unchecked, and many such glasses soften or crystallise below 600 K.", "cautions": ["Some of these results are doubtful; see the notes after them."], "at_300_k_w_per_m_k": 0.18, "along_x_y_and_z_at_300_k_w_per_m_k": [0.178, 0.186, 0.174], "by_temperature_w_per_m_k": {"100 K": 0.166, "150 K": 0.174, "200 K": 0.177, "250 K": 0.179, "300 K": 0.18, "400 K": 0.18, "500 K": 0.181, "600 K": 0.181}, "notes_on_the_results": {"cautions": ["In this cell, some interpolated modes away from Γ are imaginary, and are left out."]}}, "notes_on_the_results": {"remarks": ["1 of the 6 melts showed Bragg peaks at first, and ended amorphous only when cooled again, faster.", "1 of the 6 melts ended with crystallites or stacked layers, and is left out."]}, "run_times": ["r²SCAN+rVV10 relaxation, perturbation theory and Allen–Feldman sums in our DFT code (97 atoms): 1,094 s on 16 vCPUs (AMD EPYC)."]}